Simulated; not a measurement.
{"material": "amorphous Hf₆₃Y₃₇ oxide", "family": "amorphous high-κ oxides", "design": {"base": "Y", "second": "Hf", "second_percent": 63, "third": null, "third_percent": 0, "fourth": null, "fourth_percent": 0, "nitrogen": 0}, "nominal_atomic_percent": {"Hf": 22.38, "O": 64.48, "Y": 13.14}, "method": "One cell of this glass, which learned potentials quenched from the melt and DFT then relaxed. One cell's values scatter about the glass's. Springs kept the hot anions from pairing. So fast a quench leaves more disorder than a real glass has, and the composition may really crystallise or unmix. VASP then calculated the cells in r²SCAN+rVV10 at one k-point, without spin. A cell counts as relaxed if no force is over 0.15 eV/Å. A learned potential proposes how the ions follow a strain or a field, and directions in which it slides are pinned. That can leave one cell's modulus a fifth too high. The moduli are Voigt's averages, an upper bound. Neighbours are counted within 1.32 times the cation's usual distance to its three nearest anions, and their means are over the cations. The mean bond length averages each kind of bond's median. The formation energy is from the elements' crystals and molecules, whose runs had their own cutoff and k-meshes, with no correction. The electrons' responses are plain r²SCAN's. The spectrum is of independent electrons on a finer mesh, with the empty bands raised by HSE06's shift. Tauc's line is fitted where α is 30,000 to 200,000 per cm, and no gap is given where it ends well below the cells' lowest transitions. The index is at 633 nm, from ε∞ in a finite field, with that spectrum's dispersion.", "check_against_measurements": {"summary": "Against measurements on dense films and bulk glasses of oxides and oxynitrides, this method's mean error, and its root-mean-square error in a change, were: density 1% low and 5% (45 cases); Young's modulus 18% low and 21% (29 cases); index 1% high and 3% (34 cases); dielectric constant κ 3% low and 37% (76 cases); Tauc gap 13% low and 23% (31 cases, and 1 with no value). Over amorphous materials of all sorts, they were 1% high and 2% for 50 bond lengths, and 1% high and 13% for 53 coordination numbers. No formation energy or thermal conductivity was compared.", "properties": {"density": {"bar": "met", "least_change_taken_as_resolved": "12%"}, "Young's modulus": {"bar": "missed, with an error in a change of 21% (23% among films), against a bar of 11% and 64% for predicting no change", "least_change_taken_as_resolved": "26%"}, "refractive index": {"bar": "missed, with an error in a change of 4.1% among films, against a bar of 3.5% and 19% for predicting no change", "least_change_taken_as_resolved": "7%"}, "dielectric constant κ": {"bar": "missed, with an error in a change of 37% (45% among films), against a bar of 15% and 90% for predicting no change", "least_change_taken_as_resolved": "57%"}, "Tauc gap": {"bar": "missed, with an error in a change of 23%, against a bar of 9% and 39% for predicting no change", "least_change_taken_as_resolved": "26%"}, "mean bond length": {"bar": "missed, with an error in a change of 2.7% among films, against a bar of 2% and 22% for predicting no change", "least_change_taken_as_resolved": "4%"}, "mean coordination number": {"bar": "missed, with an error in a change of 13% (15% among films), against a bar of 10% and 69% for predicting no change", "least_change_taken_as_resolved": "17%"}}}, "atoms_in_the_cell": {"Hf": 22, "O": 65, "Y": 14}, "density_g_per_cm3": 7.719, "youngs_modulus_gpa": 118.721, "mean_coordination": 6.306, "mean_bond_length_angstrom": 2.175, "formation_energy_ev_per_atom": -3.78, "static_dielectric_constant": 18.659, "refractive_index": 2.036, "tauc_gap_ev": 5.392, "bulk_modulus_gpa": 110.949, "shear_modulus_gpa": 44.914, "electronic_dielectric_constant": 4.027, "hse06_gap_between_levels_at_gamma_ev": 5.414, "failures": [], "structure_from_the_learned_potential": {"cubic_cell_side_angstrom": 11.038, "positions_angstrom": {"Hf": [[1.772, 10.41, 6.225], [7.976, 8.702, 8.109], [6.255, 3.907, 4.878], [10.549, 1.794, 5.98], [3.086, 7.937, 0.459], [2.963, 5.096, 6.151], [3.973, 0.407, 10.732], [5.327, 10.346, 8.037], [9.011, 2.45, 8.852], [4.693, 10.33, 4.749], [10.844, 7.334, 9.559], [1.565, 2.154, 1.237], [2.52, 2.327, 4.362], [7.651, 0.271, 10.885], [6.579, 3.36, 0.008], [5.364, 1.284, 2.308], [8.229, 5.498, 7.638], [7.624, 0.673, 5.567], [0.311, 4.53, 7.977], [2.912, 4.963, 10.091], [2.244, 1.755, 8.285], [2.322, 10.364, 2.44]], "O": [[8.906, 1.419, 7.146], [9.89, 5.467, 2.576], [10.778, 7.135, 4.355], [4.429, 10.158, 2.713], [5.696, 3.195, 3.045], [2.249, 1.394, 6.262], [2.576, 3.341, 2.633], [10.734, 2.529, 1.715], [9.592, 4.074, 6.831], [5.789, 8.709, 4.392], [0.264, 2.351, 7.921], [0.607, 11.027, 1.221], [5.792, 0.13, 6.28], [3.749, 9.787, 6.696], [6.334, 5.059, 6.733], [2.53, 3.863, 8.072], [4.888, 2.286, 0.414], [8.255, 4.207, 0.68], [5.742, 10.826, 0.605], [4.062, 9.751, 9.428], [8.24, 9.922, 6.432], [5.686, 5.716, 3.995], [8.157, 7.258, 6.473], [1.348, 5.92, 9.155], [1.151, 8.494, 6.485], [8.492, 10.172, 1.227], [10.922, 10.889, 5.896], [2.604, 9.711, 4.447], [7.033, 1.861, 9.529], [1.59, 3.763, 11.03], [9.827, 9.024, 9.059], [2.81, 5.676, 4.231], [3.286, 1.009, 1.6], [2.97, 5.892, 0.879], [4.176, 1.212, 4.123], [10.031, 9.607, 3.541], [7.521, 4.071, 8.929], [2.866, 9.93, 0.505], [10.147, 3.973, 9.558], [6.652, 0.22, 3.705], [4.284, 1.286, 8.66], [8.107, 4.5, 4.444], [9.527, 0.938, 10.094], [0.628, 3.14, 4.943], [5.855, 5.112, 0.967], [1.421, 8.471, 9.964], [3.748, 6.92, 9.712], [1.016, 5.421, 6.27], [1.395, 0.934, 3.45], [10.382, 6.775, 0.283], [1.902, 8.253, 2.239], [9.205, 1.465, 4.488], [4.886, 4.435, 9.634], [7.076, 10.182, 9.192], [5.935, 8.474, 7.63], [5.05, 7.918, 0.849], [2.019, 1.275, 10.288], [10.111, 6.259, 8.035], [7.87, 7.493, 2.285], [6.74, 2.434, 6.137], [4.096, 3.564, 5.565], [7.664, 6.906, 9.118], [3.761, 6.806, 6.632], [7.302, 1.764, 1.217], [1.604, 10.797, 8.226]], "Y": [[1.848, 7.566, 4.423], [5.833, 6.528, 10.33], [2.884, 8.231, 8.166], [9.966, 8.85, 5.533], [10.315, 4.929, 4.641], [0.384, 10.592, 10.094], [9.84, 0.532, 2.513], [6.427, 9.144, 2.224], [7.609, 5.374, 2.457], [4.132, 4.933, 2.528], [10.39, 4.464, 0.682], [5.661, 3.115, 7.973], [5.923, 7.129, 5.797], [10.002, 7.757, 2.269]]}}, "structure_relaxed_by_dft": {"cubic_cell_side_angstrom": 11.014, "positions_angstrom": {"Hf": [[1.756, 10.404, 6.21], [7.949, 8.677, 8.082], [6.235, 3.911, 4.865], [10.513, 1.815, 5.972], [3.072, 7.938, 0.431], [2.954, 5.079, 6.133], [3.966, 0.406, 10.716], [5.303, 10.317, 8.036], [9.007, 2.438, 8.834], [4.677, 10.318, 4.759], [10.815, 7.312, 9.519], [1.563, 2.144, 1.238], [2.519, 2.335, 4.359], [7.637, 0.259, 10.854], [6.566, 3.347, 11.013], [5.35, 1.274, 2.31], [8.213, 5.472, 7.607], [7.611, 0.667, 5.553], [0.318, 4.512, 7.953], [2.912, 4.955, 10.056], [2.238, 1.747, 8.275], [2.31, 10.337, 2.449]], "O": [[8.875, 1.398, 7.138], [9.871, 5.466, 2.566], [10.76, 7.129, 4.349], [4.417, 10.144, 2.718], [5.692, 3.191, 3.034], [2.252, 1.397, 6.258], [2.584, 3.327, 2.613], [10.708, 2.537, 1.718], [9.583, 4.023, 6.811], [5.775, 8.702, 4.391], [0.257, 2.329, 7.926], [0.607, 0.004, 1.232], [5.786, 0.141, 6.291], [3.743, 9.772, 6.688], [6.308, 5.049, 6.722], [2.514, 3.854, 8.051], [4.871, 2.275, 0.41], [8.245, 4.19, 0.665], [5.728, 10.803, 0.609], [4.042, 9.706, 9.427], [8.208, 9.891, 6.41], [5.658, 5.712, 3.981], [8.143, 7.234, 6.452], [1.343, 5.911, 9.136], [1.136, 8.485, 6.478], [8.483, 10.124, 1.213], [10.886, 10.884, 5.888], [2.598, 9.692, 4.451], [7.018, 1.843, 9.507], [1.602, 3.754, 11.004], [9.81, 9.0, 8.993], [2.781, 5.62, 4.204], [3.284, 1.001, 1.606], [2.956, 5.888, 0.86], [4.169, 1.211, 4.127], [10.022, 9.605, 3.545], [7.516, 4.042, 8.897], [2.84, 9.922, 0.512], [10.135, 3.974, 9.536], [6.642, 0.221, 3.698], [4.274, 1.263, 8.651], [8.092, 4.526, 4.456], [9.51, 0.924, 10.085], [0.657, 3.159, 4.962], [5.847, 5.098, 0.956], [1.419, 8.445, 9.949], [3.739, 6.898, 9.674], [1.016, 5.444, 6.26], [1.397, 0.941, 3.455], [10.339, 6.786, 0.274], [1.912, 8.231, 2.241], [9.183, 1.492, 4.475], [4.884, 4.412, 9.603], [7.053, 10.149, 9.179], [5.908, 8.432, 7.635], [5.039, 7.906, 0.837], [2.014, 1.272, 10.272], [10.091, 6.227, 7.997], [7.842, 7.473, 2.292], [6.741, 2.434, 6.104], [4.103, 3.544, 5.576], [7.665, 6.871, 9.088], [3.722, 6.818, 6.56], [7.288, 1.752, 1.207], [1.619, 10.763, 8.215]], "Y": [[1.859, 7.534, 4.44], [5.826, 6.526, 10.299], [2.862, 8.218, 8.132], [9.953, 8.825, 5.538], [10.299, 4.94, 4.631], [0.395, 10.56, 10.085], [9.801, 0.548, 2.502], [6.406, 9.122, 2.225], [7.595, 5.357, 2.449], [4.118, 4.928, 2.496], [10.378, 4.47, 0.678], [5.653, 3.079, 7.938], [5.911, 7.115, 5.783], [9.974, 7.758, 2.266]]}}, "run_times": ["melt and quench on the learned potential PET-MAD-S 1.6 (with VASP's single points, to correct its pressure), 6 runs (96 to 104 atoms): 3,754 to 8,834 s each on 4 vCPUs (AMD EPYC, Intel Xeon).", "r²SCAN+rVV10 relaxation in VASP, 6 runs (96 to 104 atoms): 282 to 2,022 s each on 16 vCPUs (AMD EPYC, Intel Xeon).", "r²SCAN response to a field in VASP, 4 runs (96 to 104 atoms): 823 to 2,108 s each on 16 vCPUs (AMD EPYC, Intel Xeon).", "r²SCAN+rVV10 force constants in VASP, 4 runs (96 to 104 atoms): 548 to 1,080 s each on 16 vCPUs (AMD EPYC, Intel Xeon).", "r²SCAN+rVV10 elastic constants in VASP, 6 runs (96 to 104 atoms): 655 to 1,992 s each on 16 vCPUs (AMD EPYC, Intel Xeon).", "HSE06 levels in VASP, 4 runs (96 to 104 atoms): 265 to 337 s each on 16 vCPUs (AMD EPYC, Intel Xeon).", "r²SCAN optical spectrum in VASP, 4 runs (96 to 104 atoms): 811 to 2,467 s each on 16 vCPUs (AMD EPYC)."]}